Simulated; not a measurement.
{"formula": "KLiBi2F8", "space_group": "P-1", "property": "refractive index and optical absorption", "method": {"name": "r²SCAN by independent particles, moved to HSE06's gap, without excitons, local fields, phonons or spin–orbit coupling", "program": "dft", "known_error": "In our tests on 54 crystals with direct gaps over 1.2 eV, it missed the refractive index measured below the gap by 3% on average, while Abbe numbers were about a quarter too high, and absorption near the edge was often only half the measured."}, "notes": ["If p, d or f levels of Bi form a band edge, spin–orbit coupling mixes them, which can brighten a weak or forbidden transition, though not one that parity forbids, and can shrink the spread between polarisations.", "The onsets share the error of HSE06's gap. In our tests on 56 compounds of Tl, Pb or Bi, HSE06 without spin–orbit coupling missed the measured gap by 0.5 eV on average, and was usually too wide.", "Coordinates of k are in the reciprocal axes of the conventional cell.", "The remaining notes are on the crystal's structure and ground state.", "Without spin–orbit coupling, the gap in r²SCAN of a compound of Pb, Bi or Po can be far wider than the real one, as it is in PbTe and Bi₂Te₃.", "With spin–orbit coupling a gap in r²SCAN is usually too narrow, so it needn't be nearer the real one than the gap without."], "caution": "Some of these results are doubtful; see the notes after them.", "structure": {"cell": {"a": 4.094, "b": 5.831, "c": 7.724, "alpha": 96.06, "beta": 91.47, "gamma": 89.56}, "sites": [["K", "1a", 0, 0, 0], ["Li", "1b", 0, 0, 0.5], ["Bi", "2i", 0.4715, 0.4609, 0.7409], ["F", "2i", 0.0018, 0.3585, 0.2424], ["F", "2i", 0.0402, 0.1914, 0.7034], ["F", "2i", 0.4772, 0.7336, 0.5483], ["F", "2i", 0.5015, 0.7202, 0.9901]], "relaxed_in": "r²SCAN", "starting_structure": "a calculated one from the Alexandria database"}, "values": {"refractive_index_at_long_wavelengths": 1.64, "electronic_permittivity": 2.69, "refractive_index_at_589_nm": 1.66, "refractive_index_at_589_nm_by_polarisation": {"at 16° from b": 1.64, "at 30° from a": 1.67, "at 24° from c": 1.68}, "birefringence_at_long_wavelengths": 0.031, "birefringence_at_589_nm": 0.033, "abbe_number": 43, "onset_of_direct_absorption_at_1_per_μm_eV": 6.65, "onset_above_band_gap_eV": 1.22, "onset_of_direct_absorption_at_10_per_μm_eV": 6.92, "direct_absorption_at_589_nm_per_μm": 0, "efficiency_of_an_ideal_solar_cell_0.5_μm_thick_by_direct_absorption_percent": 0.0}, "ground_state": {"method": "r²SCAN", "program": "dft", "energy_above_hull_meV_per_atom": 69, "magnetic_order": "none"}, "notes_on_the_results": {"notes": ["Every transition is moved up by 0.91 eV, which makes the least direct gap 5.58 eV, as in HSE06. The band gap in HSE06 is 5.43 eV, and without phonons nothing is absorbed between the two.", "The transition across r²SCAN's least direct gap, at the zone-boundary point k = (0, 0.5, 0), is forbidden or nearly so: its Kane energy 2|p|²/m is under 0.01 eV. The first transition at that point whose mean Kane energy is 1 eV or more lies 1.12 eV higher.", "Direct absorption that is under 1 per μm, but can still matter in a thick piece, begins at the least direct gap of 5.58 eV.", "Some polarisation reaches 1 per μm at 6.24 eV, and at 6.86 eV all of them do, a spread of 0.62 eV. The first polarisation lies nearly perpendicular to the ab plane and the last nearly perpendicular to the bc plane, 90° apart.", "Up to 13 eV, the mean ε₂, smoothed by 0.1 eV, has peaks of 5.3 at 7.3 eV, 4.1 at 9.0 eV and 2.0 at 11.1 eV.", "Spin–orbit coupling, which is left out, narrows the least direct gap by 0.55 eV, and may move the onsets by as much."]}, "run_times": {"this_property": ["HSE06 single point with band energies (12 atoms, 32 k-points, bands at 4 k-points): 24 s on 16 vCPUs (Intel Xeon).", "r²SCAN single point with independent-particle optics (12 atoms, 96 k-points, 88 bands, k·p interpolation between the k-points): 75 s on 4 vCPUs (Intel Xeon).", "r²SCAN single point with independent-particle optics (12 atoms, 96 k-points, 1 k-point for the optics, 25 empty bands): 34 s on 4 vCPUs (Intel Xeon).", "Together these used 14 vCPU-minutes."]}}